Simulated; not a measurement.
{"formula": "SrO2", "space_group": "C2/c", "property": "point defect", "of": {"defect": "F on O's site"}, "method": {"name": "DD-RSH-CAM supercell at one k-point, with the atoms held where r²SCAN left them after a search in PBEsol, and corrected for its size", "program": "VASP 6.6.1, with our DFT code for the band gap and the permittivities, and pydefect 0.10.1 for the correction", "known_error": "Seventeen donors' levels were 0.19 eV from measured ones on average, but the six deeper than 0.1 eV were 0.4 off and the worst 1.7."}, "notes": ["Charges from +1 to −1 were calculated, in a supercell of 54 atoms whose images lie 9.8 Å apart. There, at one mean-value k-point, away from Γ, VASP relaxed ten defect structures with PBEsol, and then, with r²SCAN, the best at each charge that the defect held. A relaxation stops, often at its first step in the second functional, once it is predicted to gain under 4 meV more in the first or 8 meV in the second, and that gain is counted. One that runs out of steps may have up to 50 meV left. The size correction (after Kumagai and Oba) uses a static permittivity of 8.0 to 10.1 by axis.", "Only the nearest neighbours are listed, so longer bonds may be left out.", "The remaining notes are on the crystal's structure and ground state.", "The gap in r²SCAN is typically 20 to 30% too narrow, by our tests."], "caution": "Some of these results are doubtful; see the notes after them.", "structure": {"cell": {"a": 7.45, "b": 3.738, "c": 7.242, "beta": 119.56}, "sites": [["Sr", "4e", 0, 0.1773, 0.25], ["O", "8f", 0.171, 0.3242, 0.0245]], "relaxed_in": "r²SCAN", "starting_structure": "a calculated one from the Open Quantum Materials Database"}, "values": {"host_band_gap_eV": 7.64, "stable_charges": [1, 0, -1], "transition_levels": [{"charges": "+1/0", "above_valence_band_eV": 2.56, "below_conduction_band_eV": 5.08}, {"charges": "0/-1", "above_valence_band_eV": 3.46, "below_conduction_band_eV": 4.18}]}, "ground_state": {"method": "r²SCAN", "program": "our DFT code", "energy_above_hull_meV_per_atom": 0, "magnetic_order": "none"}, "notes_on_the_results": {"notes": ["VASP then ran DD-RSH-CAM on three of the defect's structures and on the perfect cell, with the atoms held. Those are the states that were stable in r²SCAN or might become so, and the hybrid hasn't tested any other charge. The valence-band top is the perfect cell's highest level, moved by r²SCAN's step from its k-point to the true top, and the gap of 7.6 eV is DD-RSH-CAM's by our DFT code. DD-RSH-CAM's share of exact exchange falls from 100% at short range to 32% at long range, which is the inverse of the crystal's electronic permittivity, and is half way between at 0.3 Å.", "As the Fermi level rises through the gap, the defect's charge goes from +1 to 0, then −1. (+1/0) lies 2.56 eV above the valence-band top and 5.08 eV below the conduction-band bottom. (0/−1) lies 3.46 eV above the valence-band top and 4.18 eV below the conduction-band bottom.", "Counting from the valence-band top, the study from r²SCAN's energies, in HSE06's gap of 5.2 eV, has (+1/0) at 1.08 eV; (0/−1) at 1.73 eV. That puts (+1/0) 4.10 eV and (0/−1) 3.45 eV below HSE06's conduction-band bottom.", "At a charge of +1, it has 4 Sr at 2.52 to 2.62 Å and 2 O at 2.84 to 2.92 Å, where O had 2 O at 1.49 to 2.73 Å and 4 Sr at 2.54 to 2.58 Å, and one O atom has moved 1.5 Å away from the defect's site. At a charge of 0, with one unpaired electron and 85% of the atoms' spin on one O, it has 2 O at 2.34 to 2.52 Å and 4 Sr at 2.43 to 2.61 Å, where O had 1 O at 1.49 Å and 4 Sr at 2.54 to 2.58 Å, and lies 0.3 Å off the site. At a charge of −1, it has 4 Sr at 2.33 to 2.61 Å and 3 O at 2.36 to 2.68 Å, where O had 1 O at 1.49 Å and 2 Sr at 2.57 Å, and lies 1.3 Å off the site.", "At a charge of +1, DD-RSH-CAM leaves a force of 2.6 eV/Å, net of any in the perfect cell, on an atom, so that state might gain up to some tenths of an eV by relaxing.", "In the study in r²SCAN, the last hole at a charge of +1 is bound hardly more deeply, if at all, than one that traps itself in the perfect crystal, which gains 1.18 eV with its self-interaction avoided. So it may belong or pass to the host, and that charge may not be stable. In our tests on nine oxides of Zn, Cd or main-group metals, DD-RSH-CAM's gap was always wider than the measured one, by 0.7 eV on average. So this gap may be too wide, and levels may lie nearer one edge or both than is given."]}, "run_times": {"this_property": ["Our DFT code, r²SCAN DFPT permittivity and Born charges with their ground state (6 atoms, 108 k-points, further k-points of its own for the field's response): 8 s on 16 vCPUs (AMD EPYC).", "Our DFT code, RPA@r²SCAN dielectric matrix at one q-point with its ground state (6 atoms, 9 k-points, 787 empty bands, 150 eV screening cutoff): 7 s on 4 vCPUs (AMD EPYC).", "Our DFT code, DD-RSH-CAM single point (6 atoms, 60 k-points): 16 s on 16 vCPUs (AMD EPYC).", "Our DFT code, DD-RSH-CAM's screened stand-in single point with band energies (6 atoms, 60 k-points, bands at 3 k-points): 20 s on 16 vCPUs (AMD EPYC).", "Our DFT code, r²SCAN single point (6 atoms, 108 k-points): 5 s on 4 vCPUs (AMD EPYC).", "Our DFT code, HSE06 single point with band energies (6 atoms, 60 k-points, bands at 3 k-points): 16 s on 16 vCPUs (AMD EPYC).", "Our DFT code, r²SCAN single point with band energies (6 atoms, 240 k-points, bands at 4 k-points): 7 s on 4 vCPUs (AMD EPYC).", "Our DFT code, r²SCAN DFPT Γ-point phonons, permittivity and Born charges with their ground state (6 atoms, 108 k-points, further k-points of its own for the field's response): 12 s on 16 vCPUs (AMD EPYC).", "pydefect, finite-size charge corrections, 11 runs: 2 to 3 s each on 4 vCPUs (AMD EPYC), summing to 27 s.", "Its runs, timed or not, include those on the perfect crystal, and the semilocal search for the defect's structures."]}}